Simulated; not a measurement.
{"property": "binding energies and charge levels of a defect pair", "host": "zinc-blende GaSb", "formula": "GaSb", "space_group": "F-43m", "defect": "Be on a site of Ga next to Ga on a site of Sb", "symbol": "Be_Ga–Ga_Sb", "method": "The defects' values and the gaps are calculated by DFT, and not measured. The main ones are the hybrid HSE06's, with r²SCAN's beside them where those were obtained. The program is the DFT code, a plane-wave PAW code, at 420 eV, with one mean-value k-point in each supercell. In every functional the cell is held at r²SCAN's lattice, and the host's sites and the distances between them are r²SCAN's. At each charge r²SCAN relaxed many starts in the small cell (sites, bonds made or broken, spins and random moves), and the best of those in the main cell. HSE06 then relaxed the best few at the charges that might be stable, with further starts where a carrier might settle on one atom. In the main cell the lowest states' energies add r²SCAN's change from that k-point to a 2×2×2 mesh. Charged cells have Kumagai and Oba's correction (Phys. Rev. B 89, 195205), by our own code, with the static permittivity. Band edges are the perfect crystal's in the same functional, a hybrid's from a coarse mesh plus r²SCAN's change to a fine one, and they aren't shifted to the measured gap. As a check of the size, r²SCAN's lowest structures were relaxed again in the large cell. There is no spin–orbit coupling, dispersion term or vibrational energy. Each run's spin is collinear and fixed. Open shells with no net spin were tried only on dangling bonds in a covalent crystal, or where some moments had turned over by themselves. Holes on separate anions were mostly tried only with parallel spins, so their net spin is undecided.", "known_error": "Against 60 measured levels of pairs, most of them in Si and none a deep one in an oxide, this method's HSE06 missed by 0.09 eV on average and by at most 0.42, so close levels or spins may be in the wrong order, and 14 of the 60 came out metastable or at or beyond a band's edge. Against 18 measured binding energies HSE06 missed by 0.21 eV on average and by at most 0.74, nearly always binding too strongly. Other functionals' values weren't checked against measurements. Levels in wide-gap oxides and nitrides are probably less sure, since they move with the share of exact exchange. The large cell moved about 95% of r²SCAN's levels and bindings by 0.09 eV or less, though it tends to move a layered host's further. Searching 61 defects again, with three times the random moves, found a lower state in HSE06 for 5 of them, by 0.2 to 0.5 eV, and at 7 of 183 stable charges.", "definitions": "The two parts are nearest neighbours of their kinds of site, and an interstitial lies beside its partner or on an atom beside it. A binding energy is the separate parts' energy less the pair's, so it's positive where they attract. At a fixed charge the parts share it in the cheapest way that their counted states allow, which may leave a hole (h⁺) or an electron (e⁻) to the crystal. At a given Fermi level each has its own stable charge, and electrons come and go at that level. A neutral defect is the lowest of its neutral state and its charged ones with their carriers given to the crystal, at the band's edge or self-trapped. Each charge has the lowest sites, shape and spin that were found for it, so a level may join states on unlike sites. Levels are thermodynamic. Stable charges, structures and unlabelled values are HSE06's. A level at or just beyond an edge is of a localised state, and may lie inside the real gap, above all where HSE06's is too narrow. Another functional's values are for the same charges, from its own valence band, and may lie outside its own gap. They're left out where no such state was obtained in it, or its lowest isn't counted. A state isn't counted if a carrier has over 30% of its weight spread on the far half of the atoms, so shallow, hydrogen-like levels are missing, and such a donor or acceptor shows as charged across the gap. Nor is one in which the host breaks down at an extreme charge, by joining its anions with more holes than the parts bring or by further atoms leaving their sites, though most that have a milder charge's shape do count, as do most pairs with v_O at +2. Such states weren't searched in full. A state's energy is its cell's less the perfect cell's, with its electrons exchanged at the valence band's top and no reservoir for its atoms. Its nearest atoms are in Å from its middle. An atom's moment is the spin in its share of the cell, which can be a neighbour's dangling bond's. A small v is a vacancy.", "notes_with_values_in_HSE06_unless_they_name_another_method": ["Some of these results are doubtful; see the notes after them."], "band_gap_eV": {"HSE06": 0.76, "r2SCAN": 0.41}, "binding_energies": {"at_fixed_charge": [{"reaction": "Be_Ga(-1) + Ga_Sb(0) → Be_Ga–Ga_Sb(-1)", "binding_eV": {"HSE06": 0.14}}, {"reaction": "Be_Ga(-1) + Ga_Sb(-2) → Be_Ga–Ga_Sb(-3)", "binding_eV": {"HSE06": -0.9, "r2SCAN": -0.88, "r2SCAN_in_the_large_cell": -0.86}}], "by_fermi_level_in_HSE06": [{"fermi_level": "the valence band's top", "reaction": "Be_Ga(-1) + Ga_Sb(0) → Be_Ga–Ga_Sb(-1)", "binding_eV": {"HSE06": 0.14}}, {"fermi_level": "mid-gap", "reaction": "Be_Ga(-1) + Ga_Sb(-2) → Be_Ga–Ga_Sb(-1) + 2 e⁻", "binding_eV": {"HSE06": -0.3}}, {"fermi_level": "the conduction band's bottom", "reaction": "Be_Ga(-1) + Ga_Sb(-2) → Be_Ga–Ga_Sb(-3)", "binding_eV": {"HSE06": -0.9}}], "between_neutral_defects_in_HSE06": {"binding_eV": {"HSE06": 0.14}, "with_their_carriers_in_the_crystal": ["Be_Ga–Ga_Sb(-1)", "Be_Ga(-1)"]}, "further_apart_in_r2SCAN": {"charge": -3, "about": "Some pairings beyond nearest neighbours, on the nearest pair's kinds of site, each relaxed once at its spin, with no search. A negative energy means that it's bound more strongly.", "pairings": [{"sites_apart_Å": 5.09, "energy_above_the_nearest_pair_eV": {"r2SCAN": -0.52}}]}}, "stable_charges_in_HSE06": [-1, -3], "charge_transition_levels": [{"transition": "(-1/-3)", "above_valence_band_eV": {"HSE06": 0.68, "r2SCAN": 0.46, "r2SCAN_in_the_large_cell": 0.46}, "below_conduction_band_in_HSE06_eV": 0.08}], "levels_of_metastable_charges_between": [{"transition": "(-1/-2)", "above_valence_band_eV": {"HSE06": 0.68, "r2SCAN": 0.42, "r2SCAN_in_the_large_cell": 0.42}, "below_conduction_band_in_HSE06_eV": 0.08}, {"transition": "(-2/-3)", "above_valence_band_eV": {"HSE06": 0.67, "r2SCAN": 0.51, "r2SCAN_in_the_large_cell": 0.51}, "below_conduction_band_in_HSE06_eV": 0.08}], "parts_alone": {"Be_Ga": {"stable_charges_in_HSE06": [-1], "charge_transition_levels": []}, "Ga_Sb": {"stable_charges_in_HSE06": [0, -1, -2], "charge_transition_levels": [{"transition": "(0/-1)", "above_valence_band_eV": {"HSE06": 0.09}, "below_conduction_band_in_HSE06_eV": 0.67}, {"transition": "(-1/-2)", "above_valence_band_eV": {"HSE06": 0.23}, "below_conduction_band_in_HSE06_eV": 0.53}]}}, "states": [{"method": "HSE06, with r²SCAN's change to the finer mesh in its energy", "charge": -1, "stable_for_fermi_levels_eV": [0.0, 0.68], "net_spin_μB": 0, "structure": "One Ga lies 0.39 Å from a 4-fold site of Sb, with 3 Ga at 2.44 to 2.45 Å. One Be lies 0.51 Å from a 4-fold site of Ga, with 3 Sb at 2.41 Å. Those two atoms are 3.55 Å apart.", "energy_eV": {"HSE06": 6398.347}, "of_which_Kumagai_Oba_correction_eV": 0.118, "nearest_atoms": ["Ga 1.02 1.03 1.02", "Be -1.02 -1.03 -1.02", "Sb -2.18 -2.17 0.75", "Sb 0.75 -2.17 -2.18", "Sb -2.18 0.75 -2.18", "Ga -0.72 2.23 2.24", "Ga 2.24 2.23 -0.72", "Ga 2.25 -0.70 2.25"], "next_state_found": {"method": "HSE06", "higher_by_eV": {"HSE06": 0.6}, "net_spin_μB": 0, "structure": "One Ga lies 0.56 Å from a 4-fold site of Sb, with 1 Be at 2.26 Å and 2 Ga at 2.49 Å. One Be lies on a 4-fold site of Ga, with 1 Ga at 2.26 Å and 3 Sb at 2.45 to 2.48 Å. Those two atoms are 2.26 Å apart."}}, {"method": "HSE06, with r²SCAN's change to the finer mesh in its energy", "charge": -2, "stable_for_fermi_levels_eV": null, "net_spin_μB": 1, "structure": "One Ga lies on a 4-fold site of Sb, with 3 Ga at 2.47 Å and 1 Be at 2.54 Å. One Be lies on a 4-fold site of Ga, with 3 Sb at 2.46 Å and 1 Ga at 2.54 Å. Those two atoms are 2.54 Å apart. Its largest moments, in μB, are 0.27 on Ga and 0.26 on Be.", "energy_eV": {"HSE06": 6399.023}, "of_which_Kumagai_Oba_correction_eV": 0.37}, {"method": "HSE06, with r²SCAN's change to the finer mesh in its energy", "charge": -3, "stable_for_fermi_levels_eV": [0.68, 0.76], "net_spin_μB": 0, "structure": "One Be lies on a 4-fold site of Ga, with 1 Ga at 2.27 Å and 3 Sb at 2.46 to 2.47 Å. One Ga lies 0.39 Å from a 4-fold site of Sb, with 1 Be at 2.27 Å and 3 Ga at 2.47 to 2.48 Å. Those two atoms are 2.27 Å apart.", "energy_eV": {"HSE06": 6399.698}, "of_which_Kumagai_Oba_correction_eV": 0.743, "nearest_atoms": ["Be -0.65 0.65 0.67", "Ga 0.65 -0.65 -0.67", "Sb 0.77 2.08 2.08", "Sb -2.08 -0.77 2.08", "Sb -2.06 2.06 -0.77", "Ga -0.46 -2.23 -2.21", "Ga 2.23 0.46 -2.21", "Ga 2.21 -2.21 0.45"]}], "search": {"charges_tried": [-5, -4, -3, -2, -1, 0, 1], "r2SCAN_relaxations_in_the_small_cell": 225, "r2SCAN_relaxations_in_the_main_cell": 18, "HSE06_relaxations": 9}, "host_crystal": {"lattice": "relaxed in r²SCAN", "primitive_cell_Å": ["3.0663 -3.0663 0.0000", "-3.0662 0.0000 -3.0659", "3.0663 3.0663 0.0000"], "atoms_Å": ["Ga 3.0663 3.0663 0.0000", "Sb 1.5332 -1.5332 -1.5330"], "static_permittivity_in_r2SCAN_xx_yy_zz": [16.8, 16.8, 16.8], "supercells": {"small": {"atoms": 64, "nearest_image_Å": 12.3}, "main": {"atoms": 216, "nearest_image_Å": 18.4, "matrix": [[3, 6, 3], [3, 0, 3], [3, 0, -3]], "k_point": [0.23, -0.23, -0.25]}, "large": {"atoms": 384, "nearest_image_Å": 24.5}}}, "notes_on_the_results": {"notes_with_values_in_HSE06_unless_they_name_another_method": ["Ga_Sb(0) has another spin within 0.1 eV, so its spin is undecided.", "Ga_Sb(0) is at one k-point alone, with no change to the finer mesh.", "Ga_Sb(-1) is at one k-point alone, with no change to the finer mesh."]}, "run_times": ["search of many r²SCAN relaxations, four at a time, in the small cell, 11 runs (64 atoms): 730 to 2,501 s each on 16 vCPUs (AMD EPYC, Intel Xeon).", "r²SCAN relaxation, in the main cell, 20 runs: 6 to 16 s each on one H100.", "HSE06 band edges, in the primitive cell (2 atoms): 10 s on 32 vCPUs (AMD EPYC).", "r²SCAN band edges, in the primitive cell, 2 runs (2 atoms): 6 to 26 s each on 32 vCPUs (AMD EPYC).", "HSE06 relaxation, in the main cell, 10 runs: 19 to 68 s each on one H100.", "r²SCAN single point, in the main cell on 2×2×2 k-points, 11 runs: 12 to 26 s each on one H100.", "r²SCAN single point, in the main cell, 4 runs: 5 to 9 s each on one H100.", "r²SCAN relaxation, in the large cell, 4 runs: 14 to 32 s each on one H100."]}